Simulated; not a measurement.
{"formula": "La2TaIr4Si3", "space_group": "P-4m2", "property": "plasma frequency and Fermi velocity", "method": {"name": "r²SCAN", "program": "The DFT code and BoltzTraP2 26.3.1", "known_error": "In our tests on 28 metals, its plasma frequencies missed the measured ones by 13% in the median and were mostly too high, most of all in the magnets Fe and FeSn, at 1.7 and 2.6 times the measured."}, "notes": ["BoltzTraP2 interpolated the bands from 126 irreducible k-points. The sums over the Fermi surface are at 300 K, without spin–orbit coupling. The plasma frequency is Drude's, unscreened. All electrons are taken to have one mean free path λ, which isn't calculated. Correlations that make electrons heavier are left out."], "values": {"plasma_frequency_eV": 2.38, "rms_fermi_velocity_1e5_m_per_s": 2.26, "resistivity_times_mean_free_path_1e-16_ohm_m2": 25.0, "lowest_plasma_frequency_eV": 1.28, "highest_plasma_frequency_eV": 2.78, "resistivity_times_mean_free_path_along_best_axis_1e-16_ohm_m2": 19.6, "resistivity_times_mean_free_path_along_worst_axis_1e-16_ohm_m2": 56.4}, "structure": {"cell": {"a": 4.194, "c": 10.393}, "sites": [["La", "2g", 0, 0.5, 0.2564], ["Ta", "1a", 0, 0, 0], ["Ir", "1c", 0.5, 0.5, 0.5], ["Ir", "1d", 0, 0, 0.5], ["Ir", "2g", 0, 0.5, 0.8614], ["Si", "1b", 0.5, 0.5, 0], ["Si", "2g", 0, 0.5, 0.6222]], "relaxed_in": "r²SCAN", "starting_structure": "a calculated one from the Alexandria database"}, "ground_state": {"method": "r²SCAN", "program": "dft", "energy_above_hull_meV_per_atom": 13, "magnetic_order": "none"}, "notes_on_the_results": {"notes": ["The plasma frequency is 2.78 eV in the ab plane and 1.28 along c, with a root mean square of 2.38. On their own k-mesh, these sums have 0.78 states per eV and atom at the Fermi level.", "The resistivity times λ is 19.6 × 10⁻¹⁶ Ω m² in the ab plane and 56.4 along c, with a harmonic mean of 25.0."]}, "run_times": {"this_property": ["r²SCAN single point with band energies (10 atoms, 256 k-points, bands at 50 k-points): 30 s on 4 vCPUs (AMD EPYC).", "r²SCAN single point with band energies, 2 runs (10 atoms, 256 k-points): 15 s (bands at 126 k-points) and 23 s (bands at 320 k-points) on 16 vCPUs.", "BoltzTraP2, band interpolation and Boltzmann transport, 2 runs (10 atoms, 6 bands): 3 s (50 irreducible k-points) and 3 s (126 irreducible k-points) on 4 vCPUs (AMD EPYC).", "Together these used 13 vCPU-minutes."]}}